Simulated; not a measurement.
{"formula": "HfRuSi", "space_group": "Ima2", "property": "plasma frequency and Fermi velocity", "method": {"name": "r²SCAN", "program": "The DFT code and BoltzTraP2 26.3.1", "known_error": "In our tests on 28 metals, its plasma frequencies missed the measured ones by 13% in the median and were mostly too high, most of all in the magnets Fe and FeSn, at 1.7 and 2.6 times the measured."}, "notes": ["BoltzTraP2 interpolated the bands from 129 irreducible k-points. The sums over the Fermi surface are at 300 K, without spin–orbit coupling. The plasma frequency is Drude's, unscreened. All electrons are taken to have one mean free path λ, which isn't calculated. Correlations that make electrons heavier are left out."], "structure": {"cell": {"a": 7.336, "b": 11.441, "c": 6.638}, "sites": [["Hf", "4b", 0.25, 0.003, 0], ["Hf", "4b", 0.25, 0.2193, 0.3576], ["Hf", "4b", 0.25, 0.6973, 0.8804], ["Ru", "4a", 0, 0, 0.3354], ["Ru", "8c", 0.0263, 0.6237, 0.2051], ["Si", "4b", 0.25, 0.0236, 0.5889], ["Si", "8c", 0.0057, 0.6675, 0.5795]], "relaxed_in": "r²SCAN", "starting_structure": "a calculated one from the Materials Project"}, "values": {"plasma_frequency_eV": 2.4, "rms_fermi_velocity_1e5_m_per_s": 3.28, "resistivity_times_mean_free_path_1e-16_ohm_m2": 31.4, "lowest_plasma_frequency_eV": 1.38, "highest_plasma_frequency_eV": 3.65, "resistivity_times_mean_free_path_along_best_axis_1e-16_ohm_m2": 15.1, "resistivity_times_mean_free_path_along_worst_axis_1e-16_ohm_m2": 80.3}, "ground_state": {"method": "r²SCAN", "program": "dft", "energy_above_hull_meV_per_atom": 0, "magnetic_order": "none"}, "notes_on_the_results": {"notes": ["The plasma frequency is 3.65 eV along a, 1.42 along b and 1.38 along c, with a root mean square of 2.40.", "The resistivity times λ is 15.1 × 10⁻¹⁶ Ω m² along a, 59.4 along c and 80.3 along b, with a harmonic mean of 31.4."]}, "run_times": {"this_property": ["r²SCAN single point with band energies, 3 runs (18 atoms, 180 k-points): from 26 s (bands at 54 k-points) to 73 s (bands at 320 k-points) on 16 vCPUs (AMD EPYC), summing to 2.4 min.", "BoltzTraP2, band interpolation and Boltzmann transport, 2 runs (18 atoms, 6 bands): 3 s (54 irreducible k-points) and 3 s (129 irreducible k-points) on 4 vCPUs (AMD EPYC).", "Together these used 38 vCPU-minutes."]}}